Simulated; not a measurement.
{"molecule": "AlCl2(NMe2)", "what": "The cross section and rate for the ionisation of dichloro(dimethylamido)aluminium by electrons, with its polarisability, in the gas", "formula": "C2H6AlCl2N", "ligands": {"NMe2": "dimethylamido"}, "about": "Each species is calculated as one molecule in vacuum, in its lowest form found. Molecules are chosen to fill series, and some have never been made.", "series": ["The ions of MCl2(NMe2), in the gas", "The ions of Al(NMe2)X2, in the gas", "The ions of AlCl2X, in the gas", "The ions of AlClₙ(NMe2), in the gas", "The ions of AlCl₃₋ₙ(NMe2)ₙ, in the gas"], "method": {"structure": "The lowest form found of the neutral, a singlet, from starts that the learned potential OrbMol-v2 proposed. It was relaxed in ωB97X-D3(BJ), in PySCF.", "cross_section": "The binary-encounter-Bethe (BEB) model of Kim and Rudd (Phys. Rev. A 50, 3954), a formula with no fitted constant, on the binding and kinetic energies of Hartree–Fock orbitals from PySCF 2.15.1. Those are in def2-TZVP. The level with the largest share (99%) of the orbital that ωB97X-D3(BJ)'s ion lacks is moved to ωB97M-V's vertical ionisation energy, as is any that lies above that, and the others keep Hartree–Fock's energies, which are often too deep. The rates depend strongly on those levels, so they're rougher than the peak. It's the total over all the ions that a collision gives, but leaves out excitation followed by autoionisation. Orbitals of like energies are listed together. Atoms beyond Ne have that basis uncontracted, and SBKJC core potentials, after Huo and Kim (Chem. Phys. Lett. 319, 576). Ionisation from those cores is left out.", "on_G₀W₀'s_levels": "The same sum, on ωB97X-D3(BJ)'s orbitals in that basis, with their binding energies from PySCF's G₀W₀ (density-fitted, by analytic continuation), and with no level moved. Each estimates a band of the photoelectron spectrum, without spin–orbit coupling, though beyond about 20 eV a real band often breaks up into satellites. Levels that DFT puts deeper than 40 eV only keep DFT's energies, and are marked so. A level's make-up is Löwdin's, in the free atoms' orbitals.", "dipole_and_polarisability": "ωB97M-V without its VV10 term, in PySCF, with all electrons in x2c-TZVPPall and diffuse functions. The polarisability is the electronic part alone, from the dipole in small static fields."}, "checks_against_measurements": ["On 13 measured peak cross sections of main-group molecules (etchants, CO2 and halides of Si, Ga, Ge and Sn), BEB on Hartree–Fock's levels is off by a mean of 1.54 Å² (20.6%), and it misses the limits that were set beforehand (20% in values, 50% in their differences, and 85% of those with the right sign). Its mean signed error is -9.8%, and its largest is 3.71 Å². Its differences between related molecules are 38% off, and 10 of the 11 that are clearly not zero have the right sign. On those 13, BEB on G₀W₀'s levels is off by 22.7%, and misses the limits too. On 7 more (alcohols, oxides of nitrogen and C2H2), which are too few to judge, the two are off by 12.5% and 20.6%, or 16.1% and 19.5% with a rough value for SiMe4.", "The rates, and the cross sections away from the peak, aren't checked.", "On 240 measured photoelectron bands up to 20 eV, of 50 small closed-shell molecules with no metal (matched in order), G₀W₀ is off by a mean of 0.24 eV (1.6%) and at most 1.0 eV, which passes the limit of 3% that was set beforehand. On 58 measured first bands of closed shells, many with heavy atoms, G₀W₀ is off by a mean of 0.15 eV (1.3%) and at most 0.5 eV, which passes the limit of 3% that was set beforehand. Radicals' aren't checked.", "On 16 measured polarisabilities (of hydrides, halides, three metallocenes and OsO4), ωB97M-V is off by a mean of 0.31 Å³ (3.6%), which passes the limit of 6% that was set beforehand, as do its trends. It had no case like this one, so this counts as unchecked."], "vertical_ionisation_energy_eV": {"ωB97M-V": 8.87, "PBE0-D3(BJ)": 8.73, "r²SCAN-D4": 8.63, "B2GP-PLYP-D3(BJ)": 8.89, "CCSD(T)": 9.0}, "Hartree–Fock_orbitals_[binding_eV,kinetic_eV,electrons]": [[10.0, 38.7, 2, "moved to the ionisation energy"], [12.5, 24.1, 2], [12.7, 22.7, 2], [13.0, 26.1, 2], [13.2, 21.1, 2], [13.5, 32.3, 2], [14.1, 24.3, 2], [14.3, 32.9, 2], [14.9, 27.6, 2], [15.6, 20.8, 2], [16.6, 33.4, 2], [17.1, 26.2, 2], [18.0, 27.9, 2], [23.1, 38.4, 2], [26.1, 36.9, 2], [29.5, 14.4, 4], [32.5, 46.3, 2], [306.3, 435.9, 4], [423.1, 601.9, 2]], "BEB_cross_section_Å²": {"10 eV": 0.177, "12 eV": 0.495, "15 eV": 1.84, "20 eV": 5.56, "30 eV": 10.8, "50 eV": 15.2, "70 eV": 16.0, "100 eV": 15.5, "200 eV": 12.2, "500 eV": 7.04, "1000 eV": 4.24}, "its_peak": {"eV": 72, "Å²": 16.1}, "BEB_rate_coefficient_for_Maxwellian_electrons_m³_per_s": {"kT = 2 eV": {"value": 3.5e-16, "with_the_methods'_highest_and_lowest_ionisation_energies": [3.3e-16, 3.9e-16]}, "kT = 3 eV": {"value": 2.9e-15, "with_the_methods'_highest_and_lowest_ionisation_energies": [2.8e-15, 3e-15]}, "kT = 5 eV": {"value": 2e-14, "with_the_methods'_highest_and_lowest_ionisation_energies": [1.9e-14, 2e-14]}, "kT = 10 eV": {"value": 1.1e-13, "with_the_methods'_highest_and_lowest_ionisation_energies": [1.1e-13, 1.1e-13]}}, "on_G₀W₀'s_levels": {"G₀W₀_levels_[binding_eV,kinetic_eV,electrons,make-up]": [[9.2, 39.4, 2, "68% N 2p"], [11.9, 24.5, 2, "96% Cl 3p"], [12.2, 22.9, 2, "99% Cl 3p"], [12.3, 28.5, 2, "72% Cl 3p"], [12.6, 21.0, 2, "87% Cl 3p"], [12.7, 31.1, 2, "31% Cl 3p, 21% N 2p"], [13.4, 27.0, 2, "55% Cl 3p, 23% C 2p"], [13.5, 30.6, 2, "37% Cl 3p, 30% C 2p"], [14.2, 28.2, 2, "59% C 2p, 38% H 1s"], [14.8, 20.9, 2, "64% Cl 3p"], [15.6, 34.5, 2, "46% C 2p, 29% N 2p"], [15.9, 26.4, 2, "51% C 2p, 24% H 1s"], [16.7, 27.8, 2, "36% C 2p, 28% N 2p"], [20.7, 39.4, 2, "30% H 1s, 23% C 2s"], [23.2, 38.1, 2, "47% C 2s, 32% H 1s"], [25.1, 14.5, 4, "84% Cl 3s"], [27.9, 46.9, 2, "44% N 2s, 25% C 2s"], [280.3, 435.5, 4, "99% C 1s", "DFT's"], [392.0, 601.4, 2, "100% N 1s", "DFT's"]], "BEB_cross_section_Å²": {"10 eV": 0.111, "12 eV": 0.414, "15 eV": 2.28, "20 eV": 6.48, "30 eV": 12.3, "50 eV": 16.8, "70 eV": 17.6, "100 eV": 16.9, "200 eV": 13.1, "500 eV": 7.56, "1000 eV": 4.54}, "its_peak": {"eV": 70, "Å²": 17.6}, "BEB_rate_coefficient_for_Maxwellian_electrons_m³_per_s": {"kT = 2 eV": 3.7e-16, "kT = 3 eV": 3.2e-15, "kT = 5 eV": 2.3e-14, "kT = 10 eV": 1.2e-13}, "agreement": "Its first level, at 9.21 eV, is 4% above ωB97M-V's vertical ionisation energy. Its peak is 10% above that on Hartree–Fock's levels, and its rate at kT = 3 eV is 13% above theirs."}, "in_ωB97M-V": {"dipole_moment_D": 2.24, "mean_polarisability_Å³": 12.6}, "atoms_in_ωB97X-D3(BJ)_Å": "Al 0.000 0.000 0.000; Cl -0.162 0.601 1.988; Cl 1.391 0.938 -1.235; C -0.981 -1.738 -2.003; N -1.020 -1.277 -0.625; C -1.999 -1.993 0.176; H -0.723 -2.804 -2.056; H -1.957 -1.605 -2.490; H -0.238 -1.180 -2.576; H -2.002 -1.623 1.203; H -3.010 -1.870 -0.234; H -1.777 -3.068 0.201", "run_times": ["ωB97X-D3(BJ) relaxations of a neutral species, with its vibrations, and its single points in four functionals and with spin–orbit coupling, and its ions at that structure, its Hartree–Fock orbitals and its dipole in small fields, in PySCF (12 atoms): 405 s on 8 vCPUs (Intel Xeon).", "ωB97X-D3(BJ) single points of a neutral and its cation, with the neutral's Hartree–Fock orbitals and G0W0 levels, in PySCF (12 atoms): 82 s on 4 vCPUs (Intel Xeon)."]}